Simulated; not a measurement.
{"material": "amorphous In₄₇Sn₃₁Ga₂₂ oxide", "family": "amorphous oxide semiconductors", "design": {"base": "In", "second": "Sn", "second_percent": 31, "third": "Ga", "third_percent": 22, "fourth": null, "fourth_percent": 0}, "nominal_atomic_percent": {"Ga": 8.29, "In": 17.7, "O": 62.34, "Sn": 11.68}, "method": "One cell of this glass, which learned potentials quenched from the melt and DFT then relaxed. One cell's values scatter about the glass's. Springs kept the hot anions from pairing. So fast a quench leaves more disorder than a real glass has, and the composition may really crystallise or unmix. VASP then calculated the cells in r²SCAN+rVV10 at one k-point, without spin. A cell counts as relaxed if no force is over 0.15 eV/Å. A learned potential proposes how the ions follow a strain or a field, and directions in which it slides are pinned. That can leave one cell's modulus a fifth too high. The moduli are Voigt's averages, an upper bound. Neighbours are counted within 1.32 times the cation's usual distance to its three nearest anions, and their means are over the cations. The mean bond length averages each kind of bond's median. The formation energy is from the elements' crystals and molecules, whose runs had their own cutoff and k-meshes, with no correction. The electrons' responses are plain r²SCAN's. ε∞ is from our DFT code, by perturbation theory on a 3×3×3 mesh, with the cells as VASP had relaxed them. The ions' part of κ is VASP's, with Born charges from a finite field at one k-point. The spectrum is VASP's, of independent electrons on a 3×3×3 mesh, with the empty bands raised by HSE06's shift. Tauc's line is fitted where α is 30,000 to 200,000 per cm, and no gap is given where it ends well below the cells' lowest transitions. The index is at 633 nm, from our DFT code's ε∞, with that spectrum's dispersion.", "check_against_measurements": {"summary": "Against measurements on dense films and bulk glasses of oxides and oxynitrides, this method's mean error, and its root-mean-square error in a change, were: density 1% low and 5% (45 cases); Young's modulus 18% low and 21% (29 cases); index 1% high and 3% (34 cases); dielectric constant κ 3% low and 37% (76 cases); Tauc gap 13% low and 23% (31 cases, and 1 with no value). Over amorphous materials of all sorts, they were 1% high and 2% for 50 bond lengths, and 1% high and 13% for 53 coordination numbers. No formation energy or thermal conductivity was compared. Those cases had ε∞ from VASP's finite field at one k-point, so the index and κ with our DFT code's ε∞ haven't been compared with measurements.", "properties": {"density": {"bar": "met", "least_change_taken_as_resolved": "12%"}, "Young's modulus": {"bar": "missed, with an error in a change of 21% (23% among films), against a bar of 11% and 64% for predicting no change", "least_change_taken_as_resolved": "26%"}, "refractive index": {"bar": "missed, with an error in a change of 4.1% among films, against a bar of 3.5% and 19% for predicting no change", "least_change_taken_as_resolved": "7%"}, "dielectric constant κ": {"bar": "missed, with an error in a change of 37% (45% among films), against a bar of 15% and 90% for predicting no change", "least_change_taken_as_resolved": "57%"}, "mean bond length": {"bar": "missed, with an error in a change of 2.7% among films, against a bar of 2% and 22% for predicting no change", "least_change_taken_as_resolved": "4%"}, "mean coordination number": {"bar": "missed, with an error in a change of 13% (15% among films), against a bar of 10% and 69% for predicting no change", "least_change_taken_as_resolved": "17%"}}}, "atoms_in_the_cell": {"Ga": 9, "In": 17, "O": 61, "Sn": 11}, "density_g_per_cm3": 6.65, "youngs_modulus_gpa": 113.237, "mean_coordination": 5.649, "mean_bond_length_angstrom": 2.076, "formation_energy_ev_per_atom": -1.846, "static_dielectric_constant": 15.887, "refractive_index": 2.138, "bulk_modulus_gpa": 114.817, "shear_modulus_gpa": 42.391, "electronic_dielectric_constant": 4.332, "hse06_gap_between_levels_at_gamma_ev": 2.185, "failures": [], "structure_from_the_learned_potential": {"cubic_cell_side_angstrom": 10.701, "positions_angstrom": {"Ga": [[3.614, 6.049, 1.12], [7.592, 9.563, 7.473], [9.752, 2.114, 8.398], [4.317, 3.299, 3.502], [1.844, 7.535, 9.56], [3.397, 3.129, 0.715], [5.294, 1.623, 5.796], [9.52, 10.266, 2.431], [1.599, 1.496, 3.07]], "In": [[9.461, 2.587, 2.653], [1.115, 8.279, 2.182], [2.817, 9.658, 4.538], [3.062, 1.68, 8.95], [0.439, 10.01, 7.418], [7.166, 4.5, 3.782], [1.231, 4.356, 9.402], [7.374, 4.264, 8.273], [1.836, 2.2, 6.047], [8.615, 1.35, 5.677], [4.248, 4.411, 6.927], [8.784, 9.574, 10.277], [0.96, 0.418, 0.111], [3.868, 9.626, 7.532], [6.44, 4.24, 0.521], [4.142, 9.887, 1.063], [9.729, 4.353, 5.936]], "O": [[10.137, 9.016, 3.645], [3.28, 5.982, 5.973], [5.658, 8.669, 0.157], [5.53, 10.193, 2.97], [1.519, 0.612, 4.654], [2.849, 10.467, 10.199], [0.101, 1.058, 2.026], [8.621, 3.211, 4.581], [4.621, 7.179, 2.362], [7.869, 5.408, 10.113], [2.425, 7.512, 0.635], [7.483, 0.011, 9.007], [9.275, 10.399, 6.736], [10.108, 3.584, 9.334], [1.825, 2.354, 10.538], [4.553, 2.802, 9.963], [2.519, 3.477, 7.819], [2.646, 4.797, 0.153], [5.214, 4.904, 4.355], [2.758, 5.309, 2.867], [10.558, 9.475, 0.91], [8.427, 8.26, 8.649], [7.249, 8.197, 3.407], [0.693, 3.065, 3.712], [5.49, 0.844, 0.756], [8.353, 7.803, 0.794], [5.789, 2.161, 3.952], [2.096, 8.869, 6.484], [0.698, 5.326, 5.113], [2.089, 0.586, 7.467], [4.334, 10.663, 5.606], [10.294, 7.674, 6.288], [4.541, 8.221, 4.991], [7.228, 2.853, 9.862], [6.762, 0.315, 5.906], [5.808, 8.761, 7.841], [10.565, 6.631, 2.378], [8.136, 10.699, 1.256], [8.269, 2.544, 7.395], [10.591, 2.471, 6.582], [5.757, 3.036, 6.924], [4.756, 4.046, 1.767], [8.505, 0.757, 3.597], [2.08, 7.617, 4.099], [10.287, 0.518, 9.216], [7.376, 5.652, 2.01], [2.506, 9.929, 2.429], [7.463, 2.925, 2.032], [4.775, 0.711, 8.196], [1.224, 6.228, 8.01], [3.614, 2.88, 5.248], [3.127, 2.223, 2.394], [10.145, 4.286, 1.675], [8.903, 5.471, 7.438], [3.493, 7.836, 8.757], [10.652, 6.287, 10.129], [0.457, 8.582, 8.939], [8.64, 5.804, 4.607], [5.681, 5.598, 8.052], [7.538, 8.504, 5.878], [5.275, 6.113, 0.107]], "Sn": [[8.933, 7.749, 4.655], [3.954, 6.504, 4.144], [6.071, 1.312, 9.573], [6.705, 1.039, 2.387], [9.897, 6.958, 8.316], [6.526, 7.51, 1.614], [1.515, 6.945, 6.073], [6.1, 9.407, 4.742], [9.227, 5.938, 0.821], [5.41, 7.292, 9.146], [0.794, 4.993, 3.104]]}}, "structure_relaxed_by_dft": {"cubic_cell_side_angstrom": 10.667, "positions_angstrom": {"Ga": [[3.618, 6.038, 1.128], [7.543, 9.533, 7.439], [9.693, 2.097, 8.392], [4.303, 3.29, 3.503], [1.804, 7.493, 9.57], [3.389, 3.129, 0.719], [5.27, 1.616, 5.821], [9.473, 10.216, 2.416], [1.62, 1.402, 3.037]], "In": [[9.446, 2.566, 2.646], [1.102, 8.263, 2.198], [2.809, 9.626, 4.539], [3.057, 1.703, 8.9], [0.43, 9.979, 7.376], [7.141, 4.468, 3.766], [1.218, 4.341, 9.368], [7.346, 4.243, 8.231], [1.803, 2.208, 5.998], [8.596, 1.342, 5.658], [4.234, 4.416, 6.92], [8.761, 9.545, 10.228], [0.972, 0.391, 0.094], [3.816, 9.614, 7.564], [6.432, 4.242, 0.515], [4.126, 9.859, 1.059], [9.713, 4.356, 5.905]], "O": [[10.12, 8.981, 3.64], [3.272, 5.97, 5.962], [5.648, 8.644, 0.159], [5.477, 10.165, 2.949], [1.482, 0.58, 4.663], [2.873, 10.42, 10.11], [0.091, 1.039, 2.002], [8.609, 3.196, 4.561], [4.639, 7.163, 2.369], [7.865, 5.42, 10.065], [2.437, 7.527, 0.675], [7.451, 0.007, 8.979], [9.234, 10.326, 6.681], [10.057, 3.585, 9.301], [1.821, 2.331, 10.505], [4.546, 2.839, 9.913], [2.496, 3.483, 7.779], [2.599, 4.795, 0.185], [5.208, 4.889, 4.365], [2.78, 5.277, 2.879], [10.531, 9.426, 0.894], [8.363, 8.211, 8.624], [7.259, 8.245, 3.377], [0.731, 3.021, 3.706], [5.46, 0.863, 0.736], [8.361, 7.792, 0.804], [5.786, 2.152, 3.952], [2.087, 8.836, 6.478], [0.714, 5.302, 5.082], [2.073, 0.597, 7.438], [4.317, 10.623, 5.597], [10.252, 7.638, 6.266], [4.542, 8.19, 4.979], [7.235, 2.853, 9.844], [6.749, 0.302, 5.907], [5.75, 8.76, 7.829], [10.546, 6.59, 2.381], [8.088, 10.661, 1.238], [8.193, 2.472, 7.397], [10.53, 2.454, 6.566], [5.766, 3.072, 6.895], [4.754, 4.047, 1.768], [8.46, 0.734, 3.591], [2.087, 7.6, 4.079], [10.244, 0.498, 9.19], [7.363, 5.646, 2.01], [2.465, 9.981, 2.414], [7.447, 2.923, 2.022], [4.777, 0.774, 8.103], [1.193, 6.18, 7.968], [3.609, 2.859, 5.251], [3.132, 2.207, 2.386], [10.141, 4.244, 1.643], [8.859, 5.447, 7.398], [3.46, 7.772, 8.747], [10.655, 6.279, 10.107], [0.436, 8.559, 8.909], [8.614, 5.785, 4.568], [5.671, 5.601, 8.013], [7.469, 8.42, 5.872], [5.254, 6.083, 0.093]], "Sn": [[8.895, 7.729, 4.647], [3.962, 6.485, 4.142], [6.061, 1.332, 9.521], [6.674, 1.041, 2.374], [9.846, 6.927, 8.29], [6.534, 7.508, 1.615], [1.508, 6.92, 6.057], [6.074, 9.395, 4.73], [9.218, 5.916, 0.828], [5.393, 7.275, 9.116], [0.819, 4.945, 3.078]]}}, "run_times": ["r²SCAN response to a field in our DFT code, 4 runs (98 to 101 atoms): 28 to 30 s each on one H100."]}